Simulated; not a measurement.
{"formula": "Ca2RhCuIn", "space_group": "Imm2", "property": "Bader charges", "method": {"name": "r²SCAN, with Bader's analysis of the density", "program": "our DFT code", "known_error": "In our tests on over 100 crystals, our DFT code's and VASP's mean charges of an element differed by 0.01 e in the median, and by about 0.3 e at most, in perchlorates, where our DFT code's match a calculation with all the electrons."}, "notes": ["A Bader charge is not an oxidation state: in a salt it's usually smaller, and in an alloy it also counts how the atoms share the space.", "Our own script averages the atoms' charges, and gives any maximum of the density on a bond between two like atoms of a non-metal or metalloid to those atoms.", "Electrons between the atoms, as in an electride, count as an atom's unless the density has a maximum there."], "values": {"mean_charges_e": {"Ca": 1.33, "Rh": -1.47, "Cu": -0.77, "In": -0.43}, "mean_basin_volumes_Å3": {"Ca": 14.7, "Rh": 29.6, "Cu": 22.6, "In": 28.6}}, "structure": {"cell": {"a": 4.376, "b": 8.879, "c": 5.675}, "sites": [["Ca", "4d", 0, 0.3, 0], ["Rh", "2a", 0, 0, 0.2782], ["Cu", "2a", 0, 0, 0.7299], ["In", "2b", 0, 0.5, 0.5069]], "relaxed_in": "r²SCAN", "starting_structure": "a calculated one from the Open Quantum Materials Database"}, "ground_state": {"method": "r²SCAN", "program": "our DFT code", "energy_above_hull_meV_per_atom": 16, "magnetic_order": "none"}, "run_times": {"this_property": ["Our DFT code, r²SCAN single point with Bader charges (5 atoms, 864 k-points): 32 s on 4 vCPUs (AMD EPYC)."]}}